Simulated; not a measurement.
{"formula": "GeSi", "space_group": "F-43m", "property": "pair of antisites", "of": {"defect": "Ge and Si on each other's sites", "charge": 0}, "method": {"name": "r²SCAN supercell, relaxed in a fixed cell", "program": "dft", "known_error": "It wasn't checked against measurement; in our tests larger cells changed it by up to 0.52 eV, and may change it by more where the two atoms aren't neighbours or leave their sites."}, "notes": ["Two nearby atoms of unlike elements, from among Ge and Si, were exchanged in a supercell of 64 atoms that repeats every 11.1 Å, and all atoms were relaxed in the fixed cell.", "Only the neutral defect was calculated, though in a crystal with a gap a charged one may cost less."], "values": {"energy_to_exchange_two_nearby_atoms_eV": -0.03}, "structure": {"cell": {"a": 5.545}, "sites": [["Ge", "4a", 0, 0, 0], ["Si", "4c", 0.25, 0.25, 0.25]], "relaxed_in": "r²SCAN", "starting_structure": "a calculated one from the Materials Project"}, "ground_state": {"method": "r²SCAN", "program": "dft", "energy_above_hull_meV_per_atom": 13, "magnetic_order": "none"}, "notes_on_the_results": {"notes": ["The pair is Ge–Si (2.40 Å), whose exchange takes −0.03 eV. Since that is below zero, the crystal is lower with some atoms exchanged than in this order.", "The mean distance to the atoms that were nearest to each site goes from 2.40 to 2.37 Å with Si on Ge's site (3 Si and 1 Ge) and from 2.40 to 2.43 Å with Ge on Si's site (1 Si and 3 Ge).", "The crystal's gap in r²SCAN is 0.78 eV, and the swap leaves no level deep in it, and no free electrons or holes.", "A learned potential (PET-OMat) gave DFT its first guess, and found no other low minimum by pushing the atoms around this pair, leaving aside any in which it goes back.", "The remaining notes are on the crystal's structure and ground state.", "At its size, the gap in r²SCAN is typically 20 to 40% too narrow, by our tests, and can be under half the real one."]}, "run_times": {"this_property": ["The learned potential PET-OMat, relaxations of a supercell with an antisite pair (64 atoms, 1 defect position): 21 s on 16 vCPUs (Intel Xeon).", "r²SCAN relaxation in a fixed cell (64 atoms, 2×2×2 k-mesh, 4 steps): 26 s on 16 vCPUs (Intel Xeon).", "r²SCAN relaxation in a fixed cell (64 atoms, 2×2×2 k-mesh, 3 steps): 50 s on 4 vCPUs (Intel Xeon 6975P-C).", "r²SCAN single point, 4 runs: from 3 s (2 atoms, 256 k-points) to 2.8 min (64 atoms, 32 k-points) on 4 vCPUs, summing to 5.4 min.", "Together these used 37 vCPU-minutes.", "Its runs, timed or not, include those on the perfect crystal."]}}